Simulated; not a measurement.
{"formula": "Y2FeGaC", "space_group": "P4/mmm", "property": "relaxed structure and formation energy", "method": {"name": "r²SCAN", "program": "dft", "known_error": "On magnetic metals in our tests, it missed measured formation enthalpies by 0.08 eV per atom and volumes by 2% on average. Its competing phases and elements may have used any of our builds. Put on one zero, their energies agreed within 0.13 meV per atom in nine of ten, but about one magnetic run in fifty ended in another state."}, "notes": ["A learned potential took the relaxation's first steps, and DFT finished it. No distortion of lower symmetry was looked for, except any that an order of spins or orbitals brings, so the crystal may be unstable against one.", "The hull is built from a list of measured and predicted phases of these elements, in the same method. Most of those were relaxed by a learned potential and then loosely by DFT, which in a few left the potential's cell as it was.", "In our tests the cohesive energies of 22 transition metals missed by 0.4 eV per atom on average, and a compound carries its elements' errors in proportion.", "The states at the Fermi level are averaged over about 0.1 eV.", "Our list of phases has no other structure of this formula, so none was compared.", "r²SCAN puts the magnetic metals Cr, Fe and Co too low in energy beside many of their compounds, so one that has been made can seem unstable, most of all where that element is among its competing phases. In our tests, the formation energies of CoSb, Co₂P, Zr₂Co, HfCo₂, FeGe, FeSi and Cr₃Si lay about 0.1 to 0.2 eV per atom above measured ones, but those of Pt's alloys with Cr or Fe (CrPt₃, FePt, FePt₃ and Fe₃Pt) lay about as far below.", "r²SCAN can give a metal moments that are too large, or that the real one lacks, and can choose the wrong order."], "structure": {"cell": {"a": 4.98, "c": 3.756}, "sites": [["Y", "2e", 0, 0.5, 0.5], ["Fe", "1a", 0, 0, 0], ["Ga", "1c", 0.5, 0.5, 0], ["C", "1b", 0, 0, 0.5]], "relaxed_in": "r²SCAN", "before_relaxation": {"source": "a calculated one from the Alexandria database", "space_group": "P4/mmm", "cell": {"a": 4.982, "c": 3.679}, "sites": [["Y", "2e", 0, 0.5, 0.5], ["Fe", "1a", 0, 0, 0], ["Ga", "1c", 0.5, 0.5, 0], ["C", "1b", 0, 0, 0.5]]}}, "values": {"formation_energy_eV_per_atom": -0.47, "energy_above_hull_meV_per_atom": 30, "cohesive_energy_eV_per_atom": 5.14, "band_gap_eV": 0.0, "states_at_fermi_level_per_eV_per_atom": 0.42, "unenhanced_sommerfeld_coefficient_mJ_per_K2_per_mol_of_atoms": 0.98, "density_g_per_cm3": 5.62, "volume_Å3_per_atom": 18.63, "magnetic_order": "antiferromagnetic", "kind_of_order_is_decided_in_this_method": true, "net_moment_μB_per_formula_unit": 0.0, "dimensions_of_bonding": 3, "is_polar": false, "nearest_neighbours_Å": {"Fe–C": 1.88, "Y–C": 2.49, "Y–Ga": 3.12}, "neighbours": {"Y": "2 C at 2.49 Å (180° apart), 4 Fe at 3.12 Å, 4 Ga at 3.12 Å and 4 Y at 3.52 Å", "Fe": "2 C at 1.88 Å (180° apart) and 8 Y at 3.12 Å", "Ga": "8 Y at 3.12 Å", "C": "2 Fe at 1.88 Å (180° apart) and 4 Y at 2.49 Å [CFe₂Y₄ octahedron]"}, "shortest_distances_of_other_pairs_Å": {"Fe–Ga": 3.52, "Fe–Fe": 3.76, "Ga–Ga": 3.76}, "lowest_mixture_of_other_formulas": [{"formula": "Y12Fe5C15", "space_group": "P-62m", "share_of_atoms": 0.356, "formation_energy_eV_per_atom": -0.403, "structure_is_from": "Alexandria"}, {"formula": "YGa", "space_group": "Cmcm", "share_of_atoms": 0.333, "formation_energy_eV_per_atom": -0.764, "structure_is_from": "the Materials Project"}, {"formula": "Y3GaC", "space_group": "Imma", "share_of_atoms": 0.167, "formation_energy_eV_per_atom": -0.612, "structure_is_by_analogy": true}, {"formula": "Fe", "share_of_atoms": 0.144}], "energy_above_that_mixture_meV_per_atom": 30}, "notes_on_the_results": {"notes": ["The formation energy is relative to hcp Y (ferromagnetic in r²SCAN, unlike the real metal; the moments lower that metal by about 40 meV per Y atom), ferromagnetic bcc Fe, α-Ga and graphite."]}, "run_times": {"relaxation_and_ground_state": ["The learned potential PET-OMat, first guess at the structure, which DFT may not use (5 atoms): 13 s on 4 vCPUs (AMD EPYC).", "r²SCAN single point, 23 runs: from 7 s (5 atoms, 448 k-points, light settings) to 45 s (10 atoms, 224 k-points, spin-polarised, light settings) on 4 vCPUs (AMD EPYC), summing to 6.8 min.", "r²SCAN single point, 7 runs (spin-polarised): from 9 s (10 atoms, 512 k-points) to 35 s (20 atoms, 256 k-points) on 16 vCPUs (AMD EPYC), summing to 2.4 min.", "r²SCAN relaxation, 2 runs (5 atoms, spin-polarised, 5 steps): 21 s (432 k-points) and 21 s (384 k-points) on 4 vCPUs (AMD EPYC).", "r²SCAN relaxation, 3 runs (spin-polarised): from 13 s (10 atoms, 216 k-points, 5 steps) to 38 s (20 atoms, 120 k-points, 6 steps) on 16 vCPUs (AMD EPYC), summing to 65 s.", "r²SCAN single point with band energies (10 atoms, 512 k-points, bands at 222 k-points, spin-polarised): 26 s on 16 vCPUs (AMD EPYC).", "Together these used 94 vCPU-minutes."]}}